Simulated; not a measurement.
{"material": "amorphous SnO₂ on monolayer MoS₂", "family": "amorphous insulators on monolayer channels", "design": {"channel": "MoS2", "host": "Sn", "guest": "Sn", "share": 0.3, "nitrogen": 0}, "what": "one periodic stack of amorphous SnO₂ and monolayer MoS₂, with two interfaces", "formula": "Mo12Sn40H8O84S24", "method": "A stack is periodic, with one perfect trigonal prismatic sheet of 12 formula units between the two faces of a film of the insulator. The film was melted and quenched alone by the learned potential PET-MAD, with every mass set to 25 u, and four hydrogens on each face, which extra anions balance (two H₂O in an oxide). Restraints kept it within 21 Å, the anions apart, and each hydrogen on an anion near its face. That potential, with D3's dispersion, laid the sheet on the film and set the stack's height. Then r²SCAN+rVV10 relaxed its atoms for up to about eight steps at Γ, and r²SCAN at one other k-point lined up the sheet and the film's middle by the potentials at their atoms. The insulator's edges are medians over 6 cells of the glass alone, which PET-MAD quenched and r²SCAN relaxed. They are from PBE0 with 1/ε∞ of exact exchange, in one snapshot of PET-MAD's zero-point and 300 K vibrations. The sheet is cut from the 2H crystal, as r²SCAN+rVV10 relaxes that. Its edges are the free sheet's in HSE06, each moved as spin–orbit coupling moves r²SCAN's. The code is our DFT code, but for the crystal, the spin–orbit shifts and the glass's ε∞, which are VASP's.", "check_against_measurements": {"summary": "This method failed its check, against 20 barriers for holes by photoemission on MoS₂ and WS₂ of one or more layers. A change of insulator was 1.31 eV off (root mean square), where 0.5 was allowed and predicting no change gives 1.28. The values were 1.0 eV off, and the worst, one each of TiO₂ and ZnO, 2.5 eV. Three changes of channel on silica were 0.95 eV off, against 0.57. Six conduction edges by internal photoemission were from 0.4 eV too low to 1.4 eV too high. These figures are from before hydrogen was tethered to the anions in the melt. The channel's gap, which the barrier for electrons subtracts, is unchecked, as are the density, the permittivity and the bonds.", "properties": {}}, "caveats": ["The barriers rest on the dipoles of the film's faces, which the potential and the assumed amount of hydrogen set, and the standard errors leave that out. The potential feels no long-range field, and nothing keeps a film unpolarised. So a stack's barriers are for the film's middle, between faces whose own can differ by 2 eV. An insulator that is grown on a sheet may meet it quite differently, and its screening of the sheet's gap isn't included.", "A stack has a gap if r²SCAN gives it over 0.3 eV at its one k-point. The others are averaged in, and the mean is unsound if they are the majority.", "By our own rule, a cell is partly crystallised if its cations' strongest Bragg peak is over half a perfect crystal's. Glassy ones have 0.15 to 0.4 of it, and some lie between.", "The hybrid's gaps of these glasses can miss those of real films by about 2 eV either way. Silica's is 9.9 eV against a measured 8.9 (Afanas'ev and Stesmans, 2000).", "The quick quench leaves defects in some films, such as molecules of water, or silicon with under four anions."], "this_stack": {"electron_barrier_ev": -1.708, "hole_barrier_ev": 2.508, "r2scan_gap_at_one_k_point_ev": 0.617}, "mean_of_all_stacks": {"electron_barrier_ev": -1.781, "hole_barrier_ev": 2.582, "percent_with_a_gap": 81.25}, "partly_crystallised": false, "strongest_bragg_peak_of_the_cations": 0.31, "closest_pair_across_without_hydrogen": {"atoms": "S–O", "angstrom": 2.93}, "hydrogens_on_no_anion": 0, "oxygens_with_two_or_more_hydrogens": 1, "quench_ps": 15.0, "structure_from_learned_potential": {"lattice_angstrom": [[11.0, 0.0, 0.0], [-5.5, 9.526, 0.0], [0.0, 0.0, 25.877]], "sites_fractional": [["Mo", 0.1834, 0.6768, 0.0611], ["S", 0.8503, 0.3452, 0.0025], ["S", 0.8509, 0.3451, 0.1219], ["Mo", 0.3502, 0.0115, 0.0608], ["S", 0.0163, 0.677, 0.0012], ["S", 0.0181, 0.6798, 0.1214], ["Mo", 0.1832, 0.1784, 0.061], ["S", 0.8493, 0.845, 0.0017], ["S", 0.8527, 0.8467, 0.122], ["Mo", 0.3498, 0.5104, 0.0618], ["S", 0.0172, 0.1787, 0.0013], ["S", 0.018, 0.1791, 0.1217], ["Mo", 0.5184, 0.8458, 0.0618], ["S", 0.1841, 0.5103, 0.0012], ["S", 0.1835, 0.5114, 0.1215], ["Mo", 0.5166, 0.3443, 0.0618], ["S", 0.1836, 0.0122, 0.0006], ["S", 0.1828, 0.0121, 0.1203], ["Mo", 0.6849, 0.6785, 0.0628], ["S", 0.3506, 0.3449, 0.0015], ["S", 0.3493, 0.3436, 0.1218], ["Mo", 0.8511, 0.0129, 0.0618], ["S", 0.5198, 0.6789, 0.0034], ["S", 0.5166, 0.6786, 0.1224], ["Mo", 0.6836, 0.1782, 0.062], ["S", 0.3513, 0.8439, 0.001], ["S", 0.3498, 0.8442, 0.1208], ["Mo", 0.8505, 0.5117, 0.0622], ["S", 0.5183, 0.1794, 0.0014], ["S", 0.516, 0.1773, 0.1215], ["Mo", 0.0172, 0.8451, 0.0609], ["S", 0.684, 0.5123, 0.0024], ["S", 0.6835, 0.5107, 0.1225], ["Mo", 0.0178, 0.3447, 0.0617], ["S", 0.6849, 0.0128, 0.0018], ["S", 0.684, 0.0127, 0.1221], ["O", 0.5114, 0.8978, 0.6818], ["O", 0.9308, 0.8168, 0.6669], ["O", 0.8574, 0.3024, 0.8796], ["O", 0.6059, 0.6408, 0.4278], ["O", 0.2751, 0.9456, 0.2178], ["O", 0.731, 0.8059, 0.5124], ["O", 0.6629, 0.8506, 0.8223], ["Sn", 0.0826, 0.2318, 0.8252], ["Sn", 0.286, 0.5094, 0.7444], ["O", 0.3921, 0.6094, 0.8067], ["O", 0.5498, 0.5892, 0.6049], ["O", 0.2335, 0.8021, 0.3186], ["O", 0.7137, 0.8814, 0.627], ["O", 0.4393, 0.5799, 0.5119], ["Sn", 0.3167, 0.4124, 0.4663], ["O", 0.9709, 0.4902, 0.6975], ["Sn", 0.8919, 0.3314, 0.7539], ["Sn", 0.0923, 0.8552, 0.6221], ["O", 0.1295, 0.063, 0.5917], ["O", 0.5989, 0.5521, 0.801], ["O", 0.7282, 0.1587, 0.3553], ["Sn", 0.3577, 0.128, 0.5787], ["O", 0.076, 0.3474, 0.596], ["O", 0.749, 0.9227, 0.2805], ["Sn", 0.0521, 0.0155, 0.5164], ["O", 0.8614, 0.7342, 0.3754], ["O", 0.5668, 0.2605, 0.6005], ["O", 0.8715, 0.7727, 0.7627], ["O", 0.2485, 0.0502, 0.5082], ["Sn", 0.0145, 0.3037, 0.5211], ["Sn", 0.9268, 0.6043, 0.5378], ["Sn", 0.5736, 0.432, 0.6346], ["O", 0.2989, 0.6257, 0.6077], ["Sn", 0.9697, 0.9752, 0.7205], ["Sn", 0.3205, 0.0031, 0.2913], ["Sn", 0.6306, 0.9407, 0.3331], ["O", 0.7485, 0.2169, 0.7019], ["O", 0.1474, 0.6345, 0.219], ["O", 0.6684, 0.3908, 0.3701], ["Sn", 0.7913, 0.8092, 0.4342], ["O", 0.3524, 0.0708, 0.8794], ["Sn", 0.7135, 0.9522, 0.5531], ["Sn", 0.5059, 0.731, 0.6388], ["O", 0.7182, 0.5349, 0.6953], ["O", 0.1758, 0.1028, 0.6884], ["O", 0.1038, 0.0795, 0.7835], ["Sn", 0.3325, 0.857, 0.7193], ["Sn", 0.9245, 0.651, 0.7157], ["O", 0.2987, 0.9574, 0.624], ["O", 0.8267, 0.4707, 0.777], ["O", 0.4054, 0.3799, 0.4019], ["O", 0.9322, 0.1067, 0.8777], ["O", 0.8005, 0.6165, 0.4821], ["O", 0.2935, 0.5367, 0.4079], ["O", 0.0378, 0.642, 0.6105], ["O", 0.8837, 0.3879, 0.5438], ["Sn", 0.7683, 0.1562, 0.4298], ["Sn", 0.6279, 0.2402, 0.3117], ["O", 0.5047, 0.8261, 0.5682], ["O", 0.0456, 0.5944, 0.3747], ["O", 0.4724, 0.0752, 0.5301], ["O", 0.7217, 0.1143, 0.5969], ["O", 0.185, 0.4917, 0.4953], ["O", 0.7326, 0.9553, 0.4039], ["O", 0.9614, 0.6829, 0.2951], ["Sn", 0.3305, 0.6787, 0.5326], ["O", 0.7685, 0.4141, 0.2776], ["Sn", 0.5458, 0.3208, 0.4318], ["O", 0.3718, 0.0406, 0.7489], ["Sn", 0.1474, 0.2292, 0.6347], ["O", 0.2998, 0.3502, 0.7793], ["Sn", 0.1147, 0.52, 0.6437], ["O", 0.6899, 0.0674, 0.4977], ["Sn", 0.7636, 0.5644, 0.3227], ["O", 0.4791, 0.3248, 0.7039], ["O", 0.0926, 0.4132, 0.7841], ["O", 0.1627, 0.0011, 0.33], ["O", 0.7331, 0.5291, 0.577], ["Sn", 0.3491, 0.9735, 0.466], ["O", 0.9869, 0.9527, 0.446], ["O", 0.7629, 0.9227, 0.7265], ["Sn", 0.6777, 0.2252, 0.5434], ["O", 0.4684, 0.7529, 0.3438], ["O", 0.5256, 0.0248, 0.2951], ["O", 0.5621, 0.9796, 0.8801], ["Sn", 0.6256, 0.41, 0.7612], ["O", 0.3862, 0.8565, 0.7999], ["Sn", 0.3067, 0.1835, 0.7481], ["O", 0.1838, 0.8331, 0.4242], ["Sn", 0.1807, 0.6367, 0.4321], ["O", 0.1944, 0.3992, 0.6808], ["O", 0.9235, 0.0877, 0.5416], ["O", 0.3542, 0.2991, 0.6095], ["O", 0.6729, 0.168, 0.8054], ["Sn", 0.6665, 0.7344, 0.7617], ["Sn", 0.6285, 0.5899, 0.525], ["Sn", 0.4689, 0.7795, 0.8534], ["O", 0.4937, 0.3811, 0.4979], ["O", 0.5996, 0.5883, 0.3109], ["O", 0.9623, 0.2826, 0.447], ["Sn", 0.4758, 0.5865, 0.3679], ["O", 0.1046, 0.4313, 0.3021], ["O", 0.4436, 0.2105, 0.2908], ["O", 0.1662, 0.2454, 0.5033], ["O", 0.4557, 0.6375, 0.902], ["Sn", 0.0694, 0.8136, 0.3605], ["O", 0.4731, 0.2554, 0.8031], ["O", 0.2227, 0.3352, 0.8787], ["O", 0.8993, 0.1605, 0.7816], ["O", 0.9539, 0.1173, 0.6712], ["Sn", 0.4176, 0.4695, 0.8565], ["Sn", 0.7586, 0.066, 0.8423], ["Sn", 0.0967, 0.6042, 0.2934], ["O", 0.694, 0.2869, 0.4655], ["O", 0.5195, 0.3977, 0.898], ["O", 0.449, 0.1163, 0.4124], ["O", 0.2585, 0.6521, 0.7055], ["Sn", 0.4701, 0.0679, 0.8221], ["O", 0.3726, 0.7977, 0.4678], ["O", 0.1201, 0.6688, 0.5066], ["O", 0.502, 0.6361, 0.7096], ["Sn", 0.7373, 0.0501, 0.6704], ["O", 0.1297, 0.8025, 0.7067], ["O", 0.9951, 0.8179, 0.5527], ["H", 0.188, 0.7348, 0.2131], ["H", 0.1233, 0.4028, 0.2693], ["H", 0.7093, 0.823, 0.2751], ["H", 0.3434, 0.0202, 0.1965], ["H", 0.4627, 0.296, 0.897], ["H", 0.9081, 0.3101, 0.9111], ["H", 0.8038, 0.3489, 0.8854], ["H", 0.3464, 0.0085, 0.9067]]}, "structure_after_r2scan": {"lattice_angstrom": [[11.0, 0.0, 0.0], [-5.5, 9.526, 0.0], [0.0, 0.0, 25.877]], "sites_fractional": [["Mo", 0.2479, 0.776, 0.0581], ["S", 0.9155, 0.4434, 0.9978], ["S", 0.9157, 0.444, 0.1183], ["Mo", 0.4152, 0.1109, 0.058], ["S", 0.0822, 0.7771, 0.9975], ["S", 0.0808, 0.7761, 0.118], ["Mo", 0.2488, 0.2773, 0.058], ["S", 0.9159, 0.9441, 0.9977], ["S", 0.9163, 0.9438, 0.1185], ["Mo", 0.4162, 0.6111, 0.058], ["S", 0.0817, 0.2768, 0.9977], ["S", 0.0825, 0.2775, 0.1185], ["Mo", 0.583, 0.944, 0.0584], ["S", 0.2495, 0.6106, 0.9975], ["S", 0.2494, 0.6102, 0.1183], ["Mo", 0.5821, 0.4435, 0.058], ["S", 0.249, 0.1112, 0.9975], ["S", 0.2487, 0.1108, 0.1184], ["Mo", 0.7494, 0.7774, 0.0581], ["S", 0.4153, 0.4443, 0.9983], ["S", 0.4157, 0.444, 0.1185], ["Mo", 0.9159, 0.1104, 0.0582], ["S", 0.5833, 0.7785, 0.9982], ["S", 0.5829, 0.7773, 0.1187], ["Mo", 0.7488, 0.2766, 0.0581], ["S", 0.4151, 0.9431, 0.9982], ["S", 0.4155, 0.9437, 0.118], ["Mo", 0.915, 0.6103, 0.0577], ["S", 0.5825, 0.2767, 0.9979], ["S", 0.5822, 0.2771, 0.1185], ["Mo", 0.0826, 0.944, 0.0579], ["S", 0.748, 0.6103, 0.9975], ["S", 0.7489, 0.6101, 0.1183], ["Mo", 0.0826, 0.4439, 0.0581], ["S", 0.749, 0.1095, 0.998], ["S", 0.7494, 0.1107, 0.1187], ["O", 0.4919, 0.8693, 0.6828], ["O", 0.9153, 0.7908, 0.667], ["O", 0.8399, 0.2756, 0.8816], ["O", 0.581, 0.6133, 0.4265], ["O", 0.2384, 0.9184, 0.2208], ["O", 0.7087, 0.7765, 0.5124], ["O", 0.6504, 0.8234, 0.8222], ["Sn", 0.0723, 0.2047, 0.8247], ["Sn", 0.2678, 0.4805, 0.7464], ["O", 0.3685, 0.5764, 0.8106], ["O", 0.528, 0.5603, 0.6067], ["O", 0.22, 0.7859, 0.3255], ["O", 0.6942, 0.8521, 0.6275], ["O", 0.4203, 0.5521, 0.5134], ["Sn", 0.2979, 0.3856, 0.4674], ["O", 0.9517, 0.4597, 0.6986], ["Sn", 0.8725, 0.3004, 0.756], ["Sn", 0.0732, 0.8287, 0.6209], ["O", 0.1081, 0.0359, 0.5916], ["O", 0.5811, 0.5241, 0.801], ["O", 0.7018, 0.1334, 0.3566], ["Sn", 0.3369, 0.1029, 0.5775], ["O", 0.0554, 0.3193, 0.5967], ["O", 0.7392, 0.9196, 0.2817], ["Sn", 0.0302, 0.9876, 0.5161], ["O", 0.8376, 0.7074, 0.3765], ["O", 0.5454, 0.2317, 0.6009], ["O", 0.8564, 0.7438, 0.7627], ["O", 0.2273, 0.0257, 0.5071], ["Sn", 0.993, 0.2752, 0.5218], ["Sn", 0.904, 0.5739, 0.539], ["Sn", 0.5536, 0.4037, 0.6353], ["O", 0.2785, 0.6002, 0.6092], ["Sn", 0.9544, 0.9482, 0.7212], ["Sn", 0.2939, 0.9807, 0.2931], ["Sn", 0.6073, 0.9183, 0.3324], ["O", 0.7326, 0.1883, 0.7025], ["O", 0.1186, 0.6009, 0.2238], ["O", 0.6507, 0.3657, 0.3721], ["Sn", 0.7632, 0.7848, 0.4332], ["O", 0.3426, 0.0432, 0.8797], ["Sn", 0.6931, 0.9232, 0.5539], ["Sn", 0.4862, 0.703, 0.6404], ["O", 0.7014, 0.5093, 0.6956], ["O", 0.1597, 0.0753, 0.6883], ["O", 0.0888, 0.047, 0.7842], ["Sn", 0.3148, 0.8257, 0.7225], ["Sn", 0.9086, 0.6228, 0.7151], ["O", 0.2783, 0.9296, 0.6209], ["O", 0.8089, 0.4414, 0.7776], ["O", 0.3826, 0.3504, 0.4029], ["O", 0.9234, 0.0837, 0.8782], ["O", 0.7754, 0.5804, 0.4832], ["O", 0.2764, 0.5133, 0.411], ["O", 0.0154, 0.6138, 0.6128], ["O", 0.8611, 0.3583, 0.5443], ["Sn", 0.7446, 0.1296, 0.4308], ["Sn", 0.6011, 0.2143, 0.3128], ["O", 0.4851, 0.7979, 0.5692], ["O", 0.0297, 0.5566, 0.3765], ["O", 0.4499, 0.0454, 0.5298], ["O", 0.7011, 0.0854, 0.5978], ["O", 0.1655, 0.4633, 0.4976], ["O", 0.7078, 0.9301, 0.4039], ["O", 0.9462, 0.6494, 0.3004], ["Sn", 0.3118, 0.6505, 0.534], ["O", 0.7358, 0.3851, 0.2767], ["Sn", 0.523, 0.2925, 0.4323], ["O", 0.358, 0.0123, 0.7493], ["Sn", 0.1287, 0.2025, 0.6354], ["O", 0.2784, 0.3172, 0.7777], ["Sn", 0.0949, 0.4907, 0.6449], ["O", 0.6693, 0.0385, 0.4986], ["Sn", 0.7433, 0.5373, 0.3237], ["O", 0.4628, 0.2968, 0.704], ["O", 0.0741, 0.385, 0.786], ["O", 0.1325, 0.9737, 0.3311], ["O", 0.7127, 0.5022, 0.579], ["Sn", 0.3255, 0.9445, 0.4661], ["O", 0.9605, 0.9224, 0.4462], ["O", 0.7469, 0.894, 0.7265], ["Sn", 0.6554, 0.1944, 0.5442], ["O", 0.4502, 0.7292, 0.3434], ["O", 0.5018, 0.0014, 0.2936], ["O", 0.5534, 0.9538, 0.8805], ["Sn", 0.6093, 0.3831, 0.7615], ["O", 0.3758, 0.8298, 0.8011], ["Sn", 0.291, 0.1532, 0.7479], ["O", 0.1533, 0.8016, 0.4276], ["Sn", 0.1587, 0.6072, 0.4352], ["O", 0.1757, 0.3718, 0.6819], ["O", 0.9021, 0.059, 0.5418], ["O", 0.3342, 0.2729, 0.6094], ["O", 0.6627, 0.141, 0.8053], ["Sn", 0.6527, 0.7068, 0.7618], ["Sn", 0.6084, 0.5612, 0.5259], ["Sn", 0.4589, 0.7523, 0.855], ["O", 0.4711, 0.3507, 0.4995], ["O", 0.5778, 0.5591, 0.3117], ["O", 0.9389, 0.256, 0.4479], ["Sn", 0.4481, 0.5567, 0.3665], ["O", 0.1782, 0.459, 0.3066], ["O", 0.4147, 0.1865, 0.2982], ["O", 0.1436, 0.2171, 0.5027], ["O", 0.4575, 0.6159, 0.9038], ["Sn", 0.0457, 0.7889, 0.3629], ["O", 0.458, 0.2268, 0.8029], ["O", 0.213, 0.3058, 0.8786], ["O", 0.8862, 0.1298, 0.7816], ["O", 0.9363, 0.0886, 0.6714], ["Sn", 0.4081, 0.4446, 0.8597], ["Sn", 0.7482, 0.0397, 0.8437], ["Sn", 0.1006, 0.5875, 0.2996], ["O", 0.6692, 0.2564, 0.4665], ["O", 0.5131, 0.3679, 0.8959], ["O", 0.4253, 0.0869, 0.4124], ["O", 0.239, 0.6223, 0.7077], ["Sn", 0.4597, 0.0419, 0.8226], ["O", 0.3503, 0.7695, 0.4689], ["O", 0.0985, 0.6388, 0.5094], ["O", 0.4837, 0.6094, 0.7116], ["Sn", 0.7197, 0.0211, 0.671], ["O", 0.1136, 0.7762, 0.7091], ["O", 0.9742, 0.7895, 0.552], ["H", 0.1327, 0.6932, 0.2149], ["H", 0.1836, 0.427, 0.2723], ["H", 0.704, 0.825, 0.2692], ["H", 0.3218, 0.9467, 0.2002], ["H", 0.4524, 0.2664, 0.8967], ["H", 0.8984, 0.2917, 0.9116], ["H", 0.788, 0.324, 0.8878], ["H", 0.3437, 0.9882, 0.9087]]}, "definitions": "The barrier for holes is the channel's valence edge less the insulator's, and that for electrons is the insulator's conduction edge less the channel's. By our own rule, the glass's valence edge passes over one filled level for every 20 anions, which in oxides usually puts it 0.2 to 0.7 eV under the highest, and with nitrogen can put it further. Its conduction edge passes over up to as many empty levels that are spread over fewer than ten atoms.", "run_times": ["r²SCAN and HSE06 on the channel in our DFT code, 2 runs (3 to 12 atoms): 8 to 30 s each on 16 vCPUs (AMD EPYC, Intel Xeon).", "melt, quench and vibrations of the glass with PET-MAD, 6 runs (111 atoms): 838 to 2,584 s each on 4 vCPUs (AMD EPYC, Intel Xeon).", "r²SCAN relaxation of the glass in our DFT code, 6 runs (111 atoms): 96 to 337 s each on 16 vCPUs (AMD EPYC).", "levels of the glass in our DFT code, once with HSE06 and twice with dielectric-dependent PBE0, 6 runs (111 atoms): 281 to 1,157 s each on 16 vCPUs (AMD EPYC, Intel Xeon).", "melt and quench of the film with PET-MAD, 16 runs (132 atoms): 1,699 to 2,839 s each on 4 vCPUs (AMD EPYC).", "relaxation of the sheet on the film with PET-MAD and D3, 16 runs (168 atoms): 515 to 699 s each on 4 vCPUs (AMD EPYC).", "r²SCAN+rVV10 relaxation of the stack in our DFT code, 16 runs (168 atoms): 71 to 121 s each on 16 vCPUs (AMD EPYC, Intel Xeon)."]}